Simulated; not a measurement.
{"formula": "Y3Ni2Ge7", "space_group": "Cmmm", "property": "optical response and colour of a metal", "method": {"name": "r²SCAN", "program": "dft", "known_error": "In our tests on 21 metals, its reflectance near 633 nm missed the measured one by 4 percentage points in the median, but by 19 to 28 in copper, TiN and AuAl₂, and in an earlier test by 38 in VN."}, "notes": ["The spectrum is that of independent particles, without local fields or spin–orbit coupling. The free electrons' damping isn't calculated, but taken as 0.1 eV. The transitions between bands are smeared by 0.1 eV, and their lifetimes, which would smooth peaks and dips, are left out.", "A reflectance is a flat surface's at normal incidence, and the colour is that of its mirror reflection in daylight. They and ε are means over polarisations. The film is free-standing and has that mean ε, and the sunlight is AM1.5G. The sphere is far smaller than the wavelength, and a value for a range is a mean over photon energy.", "The lowest plasmon is taken as the first energy at which ε₁ rises through zero with an ε₂ under 2, or under 5 if that zero is sharp. The strongest peak of energy loss can lie far higher. Over 8 eV ε₁ often grazes zero, so the plasmon can be many eV wide, and another zero could have counted. Its energy hasn't been tested against measurement."], "values": {"unscreened_plasma_energy_of_free_electrons_eV": 4.03, "least_unscreened_plasma_energy_over_polarisations_eV": 2.84, "polarisation_of_plasmon_and_onset": "along a", "lowest_plasmon_eV": 16.18, "interband_onset_eV": null, "reflectance_percent": {"450 nm": 55, "550 nm": 59, "633 nm": 64, "650 nm": 64}, "permittivity_at_633_nm": {"ε1": -7.8, "ε2": 24}, "interband_ε2": {"0.5 eV": 72, "0.75 eV": 45, "1 eV": 44, "1.25 eV": 44, "1.5 eV": 35, "2 eV": 23, "3 eV": 15, "5 eV": 8.8}, "plasmonic_quality_−ε1/ε2_at_633_nm": 0.32, "colour_CIELAB": {"L*": 81, "a*": 2, "b*": 5, "C*": 5}, "sunlight_absorbed_by_an_opaque_piece_percent": 37, "daylight_through_a_10_nm_film_percent": 21, "width_of_hyperbolic_range_eV": 0.0, "absorption_of_a_small_sphere_in_water_um2_per_um3": {"400 to 700 nm": 14, "700 to 1350 nm": 3.7}, "mean_interband_ε2_from_800_to_2500_nm": 45}, "structure": {"cell": {"a": 4.171, "b": 25.093, "c": 4.194}, "sites": [["Y", "2a", 0, 0, 0], ["Y", "4j", 0, 0.3158, 0.5], ["Ni", "4i", 0, 0.1297, 0], ["Ge", "2c", 0.5, 0, 0.5], ["Ge", "4i", 0, 0.2215, 0], ["Ge", "4i", 0, 0.4114, 0], ["Ge", "4j", 0, 0.0884, 0.5]], "relaxed_in": "r²SCAN", "starting_structure": "a calculated one from the Alexandria database"}, "ground_state": {"method": "r²SCAN", "program": "dft", "energy_above_hull_meV_per_atom": 42, "magnetic_order": "none"}, "notes_on_the_results": {"notes": ["The free electrons' plasma energy is 4.03 eV (5.0 along a, 2.8 along b and 3.9 along c). The plasmon is given for light polarised along a, where the crystal conducts best. That polarisation's ε₁ first rises through zero at 2.98 eV, but with an ε₂ of 16 that is too damped to count as a plasmon. The lowest zero that is sharp, or has little loss, is the plasmon at 16.18 eV.", "For light polarised along a, the ε₂ of the transitions between bands is already over 1 at 0.3 eV, the lowest energy that is looked at, so no onset is given. A clear window, in which it stays under 1 just above the plasmon, is looked for only where the plasmon lies under 5 eV.", "At 633 nm, depending on the polarisation, it reflects 66% along a, 60% along b and 66% along c, a contrast of 6 points.", "The absorption of a small sphere of it in water has no strong, clear peak between 0.5 and 5 eV, but rises to 60 μm² per μm³ by 5 eV. The sphere's plasmon needs ε₁ near −3.5 and a small ε₂.", "From 0.48 eV to 1.50 eV, ε₁ is negative for one polarisation and positive for another. But to count as hyperbolic it has to be larger in size than ε₂ in both, and no such range is 0.05 eV wide. Within that stretch it comes nearest at 0.87 eV, where ε is −14 + 41i along a, 16 + 46i along b and −13 + 41i along c."]}, "run_times": {"this_property": ["r²SCAN single point with independent-particle optics (12 atoms, 432 k-points, 175 bands, k·p interpolation between the k-points): 53 s on 16 vCPUs (AMD EPYC)."]}}